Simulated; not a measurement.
{"film": "Co", "face": "Co(0001)", "precursor": "Co(acac)3", "co_reactants": ["B2H6"], "abbreviations": {"Hacac": "acetylacetone (enol), C5H8O2", "acac": "acetylacetonate, C5H7O2"}, "about": "A calculated cycle of thermal atomic layer deposition (ALD), in growth on one face of the film itself, so it says nothing of nucleation on another material. Its values are calculated, and use a measurement only where they say so. The precursor and the process may never have been tried, and volatility wasn't calculated. * marks an adsorbed species, (g) a gas and (s) a solid. Formulas show which atoms are joined, and no multiple bonds.", "caveat": "In rev-vdW-DF2's tests of this slab with Cl, CO and an adatom, a finer k-mesh than the energies' moved an energy of adsorption by up to 0.02 eV (1.2%), a wider cell (where the site was the same) by 0.01 eV (0.7%), and more held layers by 0.02 eV (0.9%), where the percentages are of those energies' mean size. r²SCAN+rVV10 makes the clean slab a stronger magnet than rev-vdW-DF2 does (1.80 μB an atom against 1.67), and can stand apart on it: counted from CH₄ and H₂, it puts a C atom 0.67 eV higher, against at most 0.13 on the pure metals without spin.", "series": ["Thermal ALD on Co(0001) with B2H6, in which the metal's precursor changes", "Thermal ALD on Co(0001) from Co(acac)3, in which the co-reactant changes", "Thermal ALD from Co(acac)3 and B2H6, in which the film or its face changes"], "conditions": "Co(acac)3 at 10 Pa for 2 s, then B2H6 at 100 Pa for 10 s, each followed by 5 s in vacuum. Single BH3 units are in equilibrium with larger molecules, which are taken to land as such units with no barrier.", "method": {"slab": "The slab was cut from the crystal at rev-vdW-DF2's lattice (a = 2.478, c = 4.003 Å), and is 6.0 Å thick, with its lowest 50% of atoms held. It's a magnet in rev-vdW-DF2, with up to 1.7 μB on an atom, and the learned potentials that proposed its structures take no spin.", "dft": "Plane-wave PAW DFT in our DFT code. Each adsorbed fragment and each step was calculated alone on a slab about 11 to 14 Å wide. Learned potentials proposed poses and paths, and rev-vdW-DF2 gave the structures and the adsorbates' harmonic vibrations. r²SCAN+rVV10, optB88-vdW and RPBE are single points on those. optB88-vdW is close kin to rev-vdW-DF2, so their agreement shows little. RPBE has no dispersion, and can leave a molecule unbound on those structures, which acts as a false barrier to its landing, so its kinetics means little for bulky precursors.", "network": "The steps were listed by rule: the loss of each ligand, the scissions of small fragments, chosen transfers of H and of ligands, and the ways to volatile products. A step outside that list may be faster. A metal complex or silane that any of our cycles doses is taken only in the pose in which it lands, even where a step makes it on the face. Some have a form that is lower by 0.2 to about 2 eV, so such a step can be far too slow. A larger ligand breaks down only by the one or two routes that a rough search with the learned potential PET-MAD found easiest, and takes H in one order. That choice matters: for one Ru precursor, adding other cycles' carbon fragments cut the growth 7 to 600 times, and the precursor's own deposition thousands of times.", "rates": "Harmonic transition-state theory, on the adsorbates' own modes less a saddle's lowest, with those under 50 cm⁻¹ raised to that, and ideal gases with their full entropy. There's no tunnelling, and equivalent paths count once. Diffusion and a molecule's landing in its adsorbed state are assumed to have no barrier. An atom joins or leaves a solid, with no barrier, as a bare adatom. On a flat face a lone one usually lies well above the solid, so the last ligand may leave more easily at a real step or island. A metal atom can also do so with one of the face's O, as at a kink, and in a further run with one halogen. Either can give etching, which may or may not be real. Where DFT's layers of a compound film's own elements, or of Al or Zn, gather into islands, atoms also pass straight between those and the solids, which can speed etching as well as growth, though a step's values are a lone adatom's. Other atoms first have to leave theirs.", "simulation": "Our own mean-field rate equations, with 15 sites a nm² and nothing fitted to measurements, ran from the clean face for up to 100 cycles. Residues can go on building up for thousands, so even a growth that isn't marked as still changing may later fall, or stop. By-products never return, one with a metal, Si or B but no C or H leaves no faster than its vapour pressure in that functional allows (where it isn't also a reactant, and the calculated solids and 100 Pa of O2 can make it up; RPBE's is often many powers of ten above the others', and can give false etching), and the face keeps its structure. In a cycle, residues stay on top and block the face, and a solid that their chemical potentials favour is only noted. The precursor was also run by itself, on the steps that all its cycles on this face share, and once more with its metal's carbides, nitrides, oxides and phosphides free to grow and one atomic layer of the film within reach. Any carbon of its own can also become graphite, with no barrier, in a third such run, and in no other. In those three its own O, and its N except on a nitride, are crowded as its other fragments are. No other solid has a surface of its own, so the model can miss the growth of an oxide that ends a real window. The cycles ended sooner only where they repeated exactly, or were very slow to integrate. Any others are marked as still changing if their deposit varied by over 5% plus 0.005 atoms a nm² in the last 30, unless they swing. A swing's mean can depend on the time steps. Si or B that nothing takes up stays adsorbed, so its dose limits itself by assumption. Bare foreign adatoms that are under 1e-20 a site name no solid, unless the face also holds islands of them, or bare carbon chains.", "crowding": "A fragment's binding weakens as in DFT's layers of it, or of one with the same two or more atoms other than H, and steeply beyond the densest, which a small cell can make too sharp for a large ligand. Any other, and NH3, is raised by the layer's spreading pressure times its van der Waals footprint, and if it's volatile by at most its binding. Any attraction in DFT's layers is left out, unless single atoms gather into islands. A gas with a calculated vapour pressure counts as volatile above 1e-4 Pa, a sharp switch that can itself start or stop the growth. Only this cycle's own layers lend their curves, so another cycle on this face may crowd the same fragment differently. A molecule that may lie on top of the layer takes almost no room, so one that evaporates slowly can pile up past a layer. A metal complex's saddle is raised as its reactants are, and any other by the mean of its two sides. There are no hydrogen bonds between unlike species, so NH3 and H2O are hindered too much. In 5678 of our rev-vdW-DF2 calculations of a fragment or a saddle in a layer of another, made after this rule was chosen, the mean rise was 0.52 eV, and 0.80 eV by this rule, whose mean error was 0.50 eV (77% of the rises' mean size). 40% of those layers were of O, CO, Cl or F, and 75% on pure metals. A full layer can jam, since a step's products need their whole size in it, which can give a false lack of growth. Growth can be very sensitive to those sizes: making one residue 7% smaller cut one cycle's a hundredfold, and giving fragments that differ only in H their own sizes, in place of one, moved some onsets by over 200 K, in several functionals alike. The model also assumes that H crowds only H, that bare metal atoms crowd only each other, that a co-reactant's own O, N, halogen, Si, B, Al or Zn species crowd only each other (but for O beside a halide or oxide precursor), and that all the rest crowd each other. In DFT's layers those groups do crowd each other. The assumption stands in for a real layer's defects and for reactions on top of it, so the groups' amounts can add up to more than a real face holds. One further run has a single group. Where a layer was calculated in two cells, and its lone fragment binds more strongly in the wider one than in the narrower, that gain is left out, as is any smaller repulsion. B with one or two H or halogens and no layer of its own is assumed to be crowded as B is, since by its footprint a full layer of B could never leave."}, "checks_against_measurements": ["This model missed our pass mark against published processes (70% of each outcome right, and temperatures within 50 K, better than guessing their median and 75% in order). So did an earlier version, whose cases guided its changes. It ran at its own doses, on flat faces, and is fitted to no case, but wasn't built blind to any. Growth counted, self-limited or not, at any temperature that the paper tried, unless one foreign solid stayed favoured. The figures are rev-vdW-DF2's. Its new cases are too few for a pass. Of 6 processes that grew the metal, it grew it in 3, but all of those are just old cases with one more dose. In 6 that grew an oxide or a nitride, it grew no metal, but nothing else either. For 7 precursors, its temperatures of decomposition were a mean 219 K from the published ones (42% of the absolute temperature; +162 K with its sign), or 120 K (23%; +40 K) if their carbon can become graphite, against 85 K for guessing their median. Many of the published ones are only upper bounds, and one is disputed. On the old cases, which are no test of the changes, it grew the metal in 19 of the 24 that did (RPBE in 4, and rev-vdW-DF2 in 2 if every adsorbate crowds every other), and wrongly in 3 of the 11 that didn't. It was off by 78 K (16%; +58 K) in 18 lowest reported temperatures of growth, against 47 K for guessing, and by 267 K (50%; +255 K) in 8 of decomposition, or 126 K (24%; +37 K) with graphite, against 86 K. Temperatures outside 50 to 650 °C count as those ends, and without graphite 9 of the 15 precursors didn't decompose below 650 °C. Most of the processes that grew the metal burn the ligands of Ru, Rh or Ir, and none confirms the model's growth from a chloride, or of a silicide or an aluminide.", "The model also missed our pass mark on published processes for Co, Cu, Ni, Pt, W and four nitrides, with no silicide or aluminide among them. They were listed beforehand, but the model was then changed after runs on closely related cycles, and a few weren't calculated. In rev-vdW-DF2 it grew the metal in 13 of 15 that did (7 if every adsorbate crowds every other, and 4 in RPBE), though two of those were only a Cu precursor's own decomposition. The count stayed at 13 until more of nitrogen's steps were added, which made it 14, but that came after these results had been seen, so the gain is no test. It grew the metal in just 2 of 12 more that had been set aside as poorer tests. It grew a conducting nitride in 2 of 10 that did, and only from 450 °C. Of 28 that gave an oxide, another nitride or nothing, it wrongly grew the conductor in 11 (4 with that crowding), and nothing in 14. With O₂ or O₃ as the only co-reactant, all 12 processes of Co, Cu, Ni and W really gave oxides, but it gave the metal in 7. It was off by a mean 122 K (23% of the absolute temperature; +89 K with its sign) in 11 lowest reported temperatures of growth, most of all on the nitrides, against 79 K for guessing their median. In 11 temperatures of decomposition, many only bounds and none on Cu or Ni, it was off by 264 K (51%; +264 K), or 135 K (26%; +84 K) with graphite, against 66 K. Those figures count as 650 °C the 2 that didn't grow below that, and the 7 that didn't decompose (1 with graphite).", "Against the tabulated enthalpies of 26 whole reactions of 12 precursors (halides, carbonyls and RuO₄), for each molecule of precursor, the mean absolute error was 1.57 eV (47% of the mean size) in rev-vdW-DF2, 1.59 (47%) in r²SCAN+rVV10, 1.94 (57%) in optB88-vdW and 1.76 (52%) in RPBE. Every one was too far uphill in every method, so the methods' spread doesn't show this error. VASP repeated three of them in all but RPBE, and was a further 0.05 to 0.36 eV uphill (2% to 13% of the error). In rev-vdW-DF2, 93 differences between them of over 0.3 eV (5.1 on average) were 15% off, and 95% had the right sign. So rev-vdW-DF2 missed our pass mark (0.5 eV and 15%). For 3 that burn two precursors' ligands, the mean absolute error was 5.53 eV (8.9% of the mean size) in rev-vdW-DF2, 4.46 (7.1%) in r²SCAN+rVV10, 5.67 (9.1%) in optB88-vdW and 4.88 (7.8%) in RPBE. So rev-vdW-DF2 missed our pass mark (the same).", "Against 15 barriers of small molecules on Ru, Rh, Ir and NiAl, derived from measurements (three are those of functionals that match molecular beams, one of them RPBE), the mean absolute error was 0.41 eV (46% of the mean size) in rev-vdW-DF2, 0.50 (55%) in r²SCAN+rVV10, 0.35 (39%) in optB88-vdW and 0.16 (18%) in RPBE. On average rev-vdW-DF2 put the 7 from the gas 0.56 eV (77%) too low, the 5 splittings on the surface 0.29 eV (31%) too low and the 3 recombinations 0.28 eV (22%) too high. In rev-vdW-DF2, 29 differences between them of over 0.2 eV (0.87 on average) were 58% off, and 86% had the right sign. So rev-vdW-DF2 missed our pass mark (0.2 eV and 25%, with differences under 50% off and 85% right in sign). RPBE met it. Trends between faces are barely tested. No measured case had a halogen, a precursor or a large ligand, or was on Mo or a silicide.", "Against 9 binding energies of H, O and small molecules on Ru, Rh and Ir, derived from measurements, the mean absolute error was 0.33 eV (29% of the mean size) in rev-vdW-DF2, 0.49 (43%) in r²SCAN+rVV10, 0.33 (29%) in optB88-vdW and 0.29 (25%) in RPBE. In rev-vdW-DF2, all of them were too strong. RPBE's error is mostly that of NH₃ and two alkanes, which it binds too weakly or not at all. In rev-vdW-DF2, 7 differences between them of over 0.2 eV (0.61 on average) were 25% off, and 100% had the right sign. So rev-vdW-DF2 missed our pass mark (0.2 eV and 25%, with differences under 50% off and 85% right in sign). Trends between faces are barely tested. No measured case had a halogen, a precursor or a large ligand, or was on Mo or a compound."], "this_network": {"fragments": 67, "steps": {"with a saddle": 85, "with no saddle on their lowest proposed path": 4, "with an estimated top": 6}, "layers": 13}, "how_steps_are_given": "Each functional's list is the reaction energy and the barrier (electronic, in eV), and log10 of the rate constant per second at 200, 300 and 400 °C. All are for the bare face, and count from reactants that lie apart, so crowding changes them. A rate is the constant times each reactant's coverage, and a landing's is for one site at its dose's pressure. The bonds and the prefactor are rev-vdW-DF2's, and the prefactor goes with the electronic barrier at 300 °C. The lists of fastest steps rank only scissions, chosen transfers and desorption, and not additions or most other reverse steps, which may be faster.", "cycle": {"simulation": "rev-vdW-DF2's at 400 °C", "outcome": "no growth of Co, with solid B favoured", "route": "A closed route for one unit of film, which doesn't run at any useful rate. It's pieced together from the commonest steps in any of that simulation's cycles, with a preference for taking up a co-reactant and for ordinary by-products.", "net": {"reaction": "Co(acac)3(g) + 24/11 BH3(g) → Co(s) + 24/11 BH2OC(CH3)(CHC(CH3)(O))(g) + 18/11 C2H4(g) + 9/11 CO2(g) + 15/22 H2(g)", "electronic energy, and free energy at 200, 300 and 400 °C with each gas at 1 bar, in eV": {"rev-vdW-DF2": [-2.73, -4.41, -4.75, -5.08], "r²SCAN+rVV10": [-2.22, -3.89, -4.23, -4.56], "optB88-vdW": [-2.41, -4.09, -4.43, -4.76], "RPBE": [-3.39, -5.07, -5.41, -5.74]}, "agreement": "The functionals agree on the sign at 300 °C, where they differ by up to 1.18 eV, or 25% of its mean size.", "by_other_methods": {"about": "Enthalpy at 298 K, partly from measurement. The gases and the solid's free atoms are in each method, in Gaussians, with rev-vdW-DF2's vibrations. The atoms condense by their elements' measured enthalpies of sublimation (CRC Handbook, 2000), and a compound forms from its elements in rev-vdW-DF2. It has no spin–orbit coupling, whose lowering of a heavy atom would put deposition further downhill. No rate or simulation uses it. Against the tabulated enthalpies of 12 reductions of gaseous halides and oxides by H₂, the mean absolute error was 0.46 eV (20% of the mean size) in ωB97M-V, 0.55 (23%) in ωB97M(2) and 0.35 (15%) in CCSD(T). So ωB97M-V missed our pass mark (0.5 eV and 15%). On the 26 reactions by which the slabs' methods were checked, the mean absolute error was 0.72 eV (21% of the mean size) in ωB97M-V, 0.85 (25%) in ωB97M(2) and 0.32 (9.4%) in CCSD(T). On the 3 that burn ligands, the mean absolute error was 1.68 eV (2.7% of the mean size) in ωB97M-V, 1.68 (2.7%) in ωB97M(2) and 0.32 (2.1%) in CCSD(T) (on the 1 that gave a value). No scored case had Rh or Ir. The double hybrid ωB97M(2) can break down on Ni and Co complexes: it gives 4.0 eV for Ni(CO)4 → Ni + 4 CO, over twice CCSD(T)'s 1.9. No scored case had Co.", "enthalpy_at_25_°C_eV": {"ωB97M-V": -3.21, "ωB97M(2)": -2.27}}}, "doses": [{"dose": "Co(acac)3", "sum": "Co(acac)3(g) + 24/11 B* → Co(s) + 24/11 BH2OC(CH3)(CHC(CH3)(O))(g) + 9/11 CO2(g) + 15/22 H2(g) + 36/11 C*", "steps": [{"step": "Co(acac)3(g) → Co(acac)3*", "rev-vdW-DF2": [-2.61, 0.0, 3.6, 3.6, 3.6], "r²SCAN+rVV10": [-3.41, 0.0, 3.6, 3.6, 3.6], "optB88-vdW": [-2.55, 0.0, 3.6, 3.6, 3.6], "RPBE": [1.96, 1.96, -24.6, -21.2, -18.7]}, {"step": "Co(acac)3* → Co(acac)2* + acac*", "note": "Its lowest proposed path only rose, with no saddle, so the barrier is a lower bound for that path.", "rev-vdW-DF2": [-0.54, 0.28, 9.9, 10.4, 10.7], "r²SCAN+rVV10": [-0.17, 0.4, 8.6, 9.3, 9.8], "optB88-vdW": [-0.4, 0.27, 10.0, 10.5, 10.8], "RPBE": [-0.06, 0.15, 11.2, 11.5, 11.7], "log10_prefactor": 12.8}, {"step": "Co(acac)2* → Co(CH3C(O)CHC(CH2)O)(acac)* + H*", "rev-vdW-DF2": [-0.37, 0.32, 10.5, 10.9, 11.2], "r²SCAN+rVV10": [-0.37, 0.38, 9.9, 10.4, 10.7], "optB88-vdW": [-0.29, 0.43, 9.4, 10.0, 10.4], "RPBE": [-0.11, 0.6, 7.6, 8.5, 9.1], "bonds_at_the_saddle": "C–H 1.46 Å", "log10_prefactor": 13.7}, {"step": "Co(CH3C(O)CHC(CH2)O)(acac)* → Co(acac)* + CH3C(O)CHC(CH2)O*", "note": "Its lowest proposed path only rose, with no saddle, so the barrier is a lower bound for that path.", "rev-vdW-DF2": [0.42, 0.75, 6.0, 7.2, 8.1], "r²SCAN+rVV10": [0.27, 0.29, 10.9, 11.3, 11.6], "optB88-vdW": [0.57, 0.84, 5.0, 6.5, 7.5], "RPBE": [0.26, 0.73, 6.1, 7.4, 8.2], "log10_prefactor": 13.8}, {"step": "Co(acac)* → Co* + acac*", "rev-vdW-DF2": [0.09, 0.54, 6.2, 7.2, 8.0], "r²SCAN+rVV10": [-0.03, 0.57, 5.8, 6.9, 7.7], "optB88-vdW": [0.08, 0.52, 6.4, 7.4, 8.1], "RPBE": [0.09, 0.63, 5.3, 6.5, 7.3], "bonds_at_the_saddle": "Co–O 2.71 Å", "log10_prefactor": 12.0}, {"step": "CH3C(O)CHC(CH2)O* → CH2C(O)CHC(CH2)O* + H*", "times": "9/11", "rev-vdW-DF2": [-0.13, 0.78, 6.0, 7.2, 8.1], "r²SCAN+rVV10": [-0.29, 0.96, 4.1, 5.7, 6.8], "optB88-vdW": [-0.01, 0.84, 5.4, 6.7, 7.7], "RPBE": [0.14, 0.9, 4.7, 6.2, 7.2], "bonds_at_the_saddle": "C–H 1.51 Å", "log10_prefactor": 14.1}, {"step": "CH2C(O)CHC(CH2)O* → CH2C(O)CHC(CH)O* + H*", "times": "9/11", "rev-vdW-DF2": [0.21, 0.79, 6.2, 7.5, 8.4], "r²SCAN+rVV10": [0.13, 0.98, 4.2, 5.8, 7.0], "optB88-vdW": [0.27, 0.86, 5.5, 6.9, 7.8], "RPBE": [0.32, 0.91, 4.9, 6.4, 7.5], "bonds_at_the_saddle": "C–H 1.76 Å", "log10_prefactor": 14.5}, {"step": "CH2C(O)CHC(CH)O* → CH2C(O)CHC(C)O* + H*", "times": "9/11", "rev-vdW-DF2": [0.07, 0.61, 7.7, 8.7, 9.4], "r²SCAN+rVV10": [0.25, 0.79, 5.8, 7.1, 8.0], "optB88-vdW": [0.12, 0.66, 7.1, 8.2, 9.0], "RPBE": [0.15, 0.7, 6.7, 7.8, 8.7], "bonds_at_the_saddle": "C–H 1.65 Å", "log10_prefactor": 14.0}, {"step": "CH2C(O)CHC(C)O* → CH2C(O)CHCC* + O*", "times": "9/11", "rev-vdW-DF2": [-0.54, 0.99, 3.2, 5.0, 6.3], "r²SCAN+rVV10": [-0.34, 0.92, 4.0, 5.7, 6.8], "optB88-vdW": [-0.6, 0.98, 3.4, 5.2, 6.4], "RPBE": [-0.66, 1.08, 2.3, 4.3, 5.6], "bonds_at_the_saddle": "C–O 1.89 Å", "log10_prefactor": 13.8}, {"step": "CH2C(O)CHCC* → CCCHCO* + CH2*", "times": "9/11", "rev-vdW-DF2": [0.35, 0.65, 7.2, 8.3, 9.0], "r²SCAN+rVV10": [0.61, 0.66, 7.1, 8.2, 9.0], "optB88-vdW": [0.42, 0.73, 6.3, 7.5, 8.4], "RPBE": [0.44, 0.76, 6.0, 7.3, 8.2], "bonds_at_the_saddle": "C–C 1.97 Å", "log10_prefactor": 14.0}, {"step": "CCCHCO* → CHCC* + CO*", "times": "9/11", "rev-vdW-DF2": [-0.33, 0.53, 8.2, 9.2, 9.9], "r²SCAN+rVV10": [-0.25, 0.49, 8.7, 9.6, 10.2], "optB88-vdW": [-0.3, 0.53, 8.2, 9.2, 9.9], "RPBE": [-0.38, 0.32, 10.5, 11.0, 11.4], "bonds_at_the_saddle": "C–C 1.68 Å", "log10_prefactor": 13.9}, {"step": "CHCC* → C2* + CH*", "times": "9/11", "rev-vdW-DF2": [0.15, 1.06, 1.6, 3.6, 4.9], "r²SCAN+rVV10": [0.31, 1.14, 0.8, 2.8, 4.3], "optB88-vdW": [0.1, 1.03, 1.9, 3.8, 5.1], "RPBE": [0.17, 1.09, 1.3, 3.3, 4.7], "bonds_at_the_saddle": "C–C 2.19 Å", "log10_prefactor": 12.9}, {"step": "C2* → 2 C*", "times": "9/11", "rev-vdW-DF2": [0.29, 1.45, -2.0, 0.7, 2.5], "r²SCAN+rVV10": [1.29, 2.15, -9.4, -5.5, -2.7], "optB88-vdW": [0.31, 1.49, -2.4, 0.3, 2.2], "RPBE": [0.58, 1.64, -4.0, -1.0, 1.1], "bonds_at_the_saddle": "C–C 1.90 Å", "log10_prefactor": 13.4}, {"step": "CO* + O* → CO2*", "times": "9/11", "rev-vdW-DF2": [1.2, 1.43, -2.2, 0.5, 2.4], "r²SCAN+rVV10": [1.07, 1.16, 0.7, 2.8, 4.4], "optB88-vdW": [1.15, 1.41, -2.0, 0.6, 2.5], "RPBE": [0.49, 1.3, -0.8, 1.6, 3.3], "bonds_at_the_saddle": "O–C 1.59 Å", "log10_prefactor": 13.0}, {"step": "CO2* → CO2(g)", "times": "9/11", "rev-vdW-DF2": [0.16, 0.16, 12.5, 12.6, 12.7], "r²SCAN+rVV10": [0.23, 0.23, 11.7, 12.0, 12.1], "optB88-vdW": [0.21, 0.21, 11.9, 12.1, 12.3], "RPBE": [-0.07, 0.0, 13.0, 13.1, 13.1], "log10_prefactor": 14.0}, {"step": "CH2* → CH* + H*", "times": "9/11", "rev-vdW-DF2": [-0.38, 0.19, 11.6, 11.9, 12.1], "r²SCAN+rVV10": [-0.24, 0.37, 9.7, 10.3, 10.7], "optB88-vdW": [-0.37, 0.22, 11.3, 11.6, 11.8], "RPBE": [-0.31, 0.25, 11.0, 11.4, 11.6], "bonds_at_the_saddle": "C–H 1.58 Å", "log10_prefactor": 13.5}, {"step": "CH* → C* + H*", "times": "18/11", "rev-vdW-DF2": [0.28, 1.03, 3.3, 5.1, 6.3], "r²SCAN+rVV10": [0.4, 1.22, 1.3, 3.4, 4.9], "optB88-vdW": [0.33, 1.09, 2.7, 4.5, 5.9], "RPBE": [0.44, 1.2, 1.6, 3.6, 5.1], "bonds_at_the_saddle": "C–H 1.66 Å", "log10_prefactor": 14.2}, {"step": "CH3C(O)CHC(CH2)O* + H* → acac*", "times": "2/11", "rev-vdW-DF2": [0.12, 0.96, 3.3, 5.2, 6.5], "r²SCAN+rVV10": [0.06, 0.99, 3.1, 5.0, 6.3], "optB88-vdW": [0.0, 0.94, 3.6, 5.4, 6.7], "RPBE": [-0.15, 0.87, 4.3, 6.0, 7.2], "bonds_at_the_saddle": "C–H 1.54 Å", "log10_prefactor": 13.7}, {"step": "B* + H* → BH*", "times": "24/11", "rev-vdW-DF2": [-0.25, 0.41, 9.5, 10.3, 10.8], "r²SCAN+rVV10": [-0.33, 0.46, 8.9, 9.8, 10.4], "optB88-vdW": [-0.33, 0.42, 9.4, 10.2, 10.8], "RPBE": [-0.43, 0.41, 9.5, 10.2, 10.8], "bonds_at_the_saddle": "B–H 1.92 Å", "log10_prefactor": 13.9}, {"step": "BH* + H* → BH2*", "times": "24/11", "rev-vdW-DF2": [0.08, 0.23, 11.3, 11.8, 12.1], "r²SCAN+rVV10": [0.01, 0.23, 11.3, 11.8, 12.1], "optB88-vdW": [0.07, 0.24, 11.2, 11.7, 12.0], "RPBE": [0.03, 0.22, 11.5, 11.9, 12.2], "bonds_at_the_saddle": "B–H 1.88 Å", "log10_prefactor": 13.8}, {"step": "acac* + BH2* → BH2OC(CH3)(CHC(CH3)(O))*", "times": "24/11", "rev-vdW-DF2": [-0.38, 0.48, 7.3, 8.2, 8.8], "r²SCAN+rVV10": [-0.36, 0.51, 7.0, 8.0, 8.6], "optB88-vdW": [-0.33, 0.47, 7.4, 8.3, 8.9], "RPBE": [-0.19, 0.57, 6.3, 7.4, 8.2], "bonds_at_the_saddle": "B–O 2.02 Å", "log10_prefactor": 12.4}, {"step": "BH2OC(CH3)(CHC(CH3)(O))* → BH2OC(CH3)(CHC(CH3)(O))(g)", "times": "24/11", "rev-vdW-DF2": [1.65, 1.65, 1.0, 4.2, 6.4], "r²SCAN+rVV10": [1.91, 1.91, -1.8, 1.9, 4.4], "optB88-vdW": [1.47, 1.47, 2.9, 5.8, 7.7], "RPBE": [-0.67, 0.0, 13.0, 13.1, 13.1], "log10_prefactor": 18.6}, {"step": "2 H* → H2*, with no saddle by assumption", "times": "15/22", "note": "Many starts of H2* fell apart as they relaxed on the learned potential PET-MAD, so the simulation lets it split and rejoin with no saddle, beside any path that has one. DFT didn't test that.", "reaction_energy_eV": {"rev-vdW-DF2": 0.81, "r²SCAN+rVV10": 0.94, "optB88-vdW": 0.78, "RPBE": 0.78}}, {"step": "H2* → H2(g)", "times": "15/22", "rev-vdW-DF2": [0.29, 0.29, 11.6, 12.0, 12.3], "r²SCAN+rVV10": [0.34, 0.34, 11.0, 11.6, 11.9], "optB88-vdW": [0.22, 0.22, 12.4, 12.7, 12.9], "RPBE": [0.02, 0.02, 13.0, 13.1, 13.1], "log10_prefactor": 14.6}, {"step": "Co* → Co(s)", "reaction_energy_eV": {"rev-vdW-DF2": -1.03, "r²SCAN+rVV10": -0.95, "optB88-vdW": -0.98, "RPBE": -0.94}}]}, {"dose": "B2H6", "sum": "24/11 BH3(g) + 36/11 C* → 18/11 C2H4(g) + 24/11 B*", "steps": [{"step": "BH3(g) → BH3*", "times": "24/11", "rev-vdW-DF2": [-2.33, 0.0, 0.8, 2.4, 3.6], "r²SCAN+rVV10": [-2.44, 0.0, 0.1, 1.9, 3.2], "optB88-vdW": [-2.15, 0.0, 1.4, 2.9, 4.0], "RPBE": [-1.66, 0.0, 1.3, 2.9, 4.0]}, {"step": "BH3* → BH2* + H*", "times": "24/11", "rev-vdW-DF2": [0.05, 0.33, 10.7, 11.3, 11.7], "r²SCAN+rVV10": [0.15, 0.33, 10.7, 11.3, 11.7], "optB88-vdW": [0.06, 0.34, 10.6, 11.1, 11.5], "RPBE": [0.02, 0.28, 11.3, 11.7, 12.1], "bonds_at_the_saddle": "B–H 1.72 Å", "log10_prefactor": 14.2}, {"step": "BH2* → BH* + H*", "times": "24/11", "rev-vdW-DF2": [-0.08, 0.15, 12.3, 12.6, 12.7], "r²SCAN+rVV10": [-0.01, 0.21, 11.7, 12.0, 12.3], "optB88-vdW": [-0.07, 0.17, 12.2, 12.4, 12.6], "RPBE": [-0.03, 0.18, 12.0, 12.3, 12.5], "bonds_at_the_saddle": "B–H 1.88 Å", "log10_prefactor": 13.9}, {"step": "BH* → B* + H*", "times": "24/11", "rev-vdW-DF2": [0.25, 0.66, 6.7, 7.8, 8.6], "r²SCAN+rVV10": [0.33, 0.79, 5.3, 6.7, 7.7], "optB88-vdW": [0.33, 0.74, 5.8, 7.1, 8.0], "RPBE": [0.43, 0.84, 4.8, 6.3, 7.3], "bonds_at_the_saddle": "B–H 1.92 Å", "log10_prefactor": 13.6}, {"step": "2 C* → C2*", "times": "18/11", "rev-vdW-DF2": [-0.29, 1.16, 1.1, 3.2, 4.8], "r²SCAN+rVV10": [-1.29, 0.87, 4.3, 5.9, 7.0], "optB88-vdW": [-0.31, 1.18, 0.9, 3.1, 4.6], "RPBE": [-0.58, 1.06, 2.2, 4.2, 5.5], "bonds_at_the_saddle": "C–C 1.90 Å", "log10_prefactor": 13.5}, {"step": "C2* + H* → CHC*", "times": "18/11", "rev-vdW-DF2": [-0.48, 0.74, 5.9, 7.3, 8.3], "r²SCAN+rVV10": [-0.34, 0.94, 3.8, 5.6, 6.8], "optB88-vdW": [-0.49, 0.76, 5.7, 7.1, 8.1], "RPBE": [-0.53, 0.78, 5.5, 7.0, 8.0], "bonds_at_the_saddle": "C–H 1.69 Å", "log10_prefactor": 13.9}, {"step": "CHC* + H* → C2H2*", "times": "18/11", "rev-vdW-DF2": [-0.25, 0.68, 6.4, 7.6, 8.5], "r²SCAN+rVV10": [-0.32, 0.85, 4.6, 6.2, 7.3], "optB88-vdW": [-0.28, 0.7, 6.2, 7.5, 8.4], "RPBE": [-0.34, 0.73, 5.9, 7.2, 8.2], "bonds_at_the_saddle": "C–H 1.68 Å", "log10_prefactor": 13.6}, {"step": "C2H2* + H* → CH2CH*", "times": "18/11", "rev-vdW-DF2": [0.77, 0.94, 2.6, 4.4, 5.7], "r²SCAN+rVV10": [0.94, 0.98, 2.2, 4.1, 5.4], "optB88-vdW": [0.68, 0.93, 2.7, 4.5, 5.8], "RPBE": [0.64, 0.89, 3.1, 4.8, 6.0], "bonds_at_the_saddle": "C–H 1.22 Å", "log10_prefactor": 12.7}, {"step": "CH2CH* + H* → C2H4*", "times": "18/11", "rev-vdW-DF2": [-0.03, 0.49, 7.9, 8.9, 9.5], "r²SCAN+rVV10": [-0.16, 0.5, 7.9, 8.8, 9.5], "optB88-vdW": [-0.08, 0.53, 7.5, 8.5, 9.2], "RPBE": [-0.15, 0.53, 7.4, 8.5, 9.2], "bonds_at_the_saddle": "C–H 1.67 Å", "log10_prefactor": 13.2}, {"step": "C2H4* → C2H4(g)", "times": "18/11", "rev-vdW-DF2": [1.15, 1.15, 4.5, 6.6, 8.0], "r²SCAN+rVV10": [1.33, 1.33, 2.7, 5.1, 6.7], "optB88-vdW": [1.04, 1.04, 5.7, 7.6, 8.9], "RPBE": [0.28, 0.28, 13.0, 13.1, 13.1], "log10_prefactor": 16.7}]}]}, "competing_reactions": {"fastest_steps_of_each_reactant_and_ligand": {"Co(acac)3*": [{"step": "Co(acac)3* → Co(CH3C(O)CHC(CH2)O)(acac)2* + H*, with no saddle by assumption", "note": "Many starts of Co(acac)3* fell apart as they relaxed on the learned potential PET-MAD, so the simulation lets it split and rejoin with no saddle, beside any path that has one. DFT didn't test that.", "reaction_energy_eV": {"rev-vdW-DF2": -0.24, "r²SCAN+rVV10": -0.44, "optB88-vdW": -0.18, "RPBE": -0.1}}, {"step": "Co(acac)3* → Co(acac)2* + acac*", "values": "as above"}, {"step": "Co(acac)3* → Co(CH3C(O)CHC(CH2)O)(acac)2* + H*", "rev-vdW-DF2": [-0.24, 0.61, 7.1, 8.0, 8.7], "r²SCAN+rVV10": [-0.44, 0.97, 3.2, 4.8, 6.0], "optB88-vdW": [-0.18, 0.68, 6.4, 7.5, 8.2], "RPBE": [-0.1, 0.85, 4.5, 5.9, 6.9], "bonds_at_the_saddle": "C–H 1.46 Å", "log10_prefactor": 13.4}, {"step": "Co(acac)3* → Co(acac)3(g)", "rev-vdW-DF2": [2.61, 2.61, -7.3, -2.3, 1.2], "r²SCAN+rVV10": [3.41, 3.41, -15.9, -9.4, -4.8], "optB88-vdW": [2.55, 2.55, -6.7, -1.8, 1.6], "RPBE": [-1.96, 0.0, 13.0, 13.1, 13.1], "log10_prefactor": 20.6}], "BH3*": [{"step": "BH3* → BH2* + H*", "values": "as above"}, {"step": "BH3* → BH3(g)", "rev-vdW-DF2": [2.33, 2.33, -8.0, -3.7, -0.7], "r²SCAN+rVV10": [2.44, 2.44, -9.1, -4.6, -1.5], "optB88-vdW": [2.15, 2.15, -6.0, -2.0, 0.7], "RPBE": [1.66, 1.66, -0.7, 2.3, 4.4], "log10_prefactor": 16.9}], "acac*": [{"step": "acac* → CH3C(O)CHC(CH2)O* + H*", "rev-vdW-DF2": [-0.12, 0.85, 5.8, 7.1, 8.1], "r²SCAN+rVV10": [-0.06, 0.93, 4.9, 6.4, 7.5], "optB88-vdW": [0.0, 0.94, 4.8, 6.3, 7.4], "RPBE": [0.15, 1.02, 3.9, 5.6, 6.8], "bonds_at_the_saddle": "C–H 1.54 Å", "log10_prefactor": 14.6}]}, "the_precursor_alone": {"about": "One dose and purge of the precursor on the clean face at 400 °C, in rev-vdW-DF2's simulation.", "gases_given_off_less_taken_up_per_nm2": {"H2(g)": 14, "CO(g)": 7.7, "Co(acac)3(g)": -1.3, "CO2(g)": 0.089}, "left_on_each_nm2": {"C*": 12, "C2*": 0.11}, "one_of_its_routes": "Co(acac)3(g) → Co(s) + 6 CO(g) + 21/2 H2(g) + 9 C*", "steps": [{"step": "Co(acac)3(g) → Co(acac)3*", "values": "as above"}, {"step": "Co(acac)3* → Co(acac)2* + acac*", "values": "as above"}, {"step": "Co(acac)2* → Co(CH3C(O)CHC(CH2)O)(acac)* + H*", "values": "as above"}, {"step": "Co(CH3C(O)CHC(CH2)O)(acac)* → Co(acac)* + CH3C(O)CHC(CH2)O*", "values": "as above"}, {"step": "Co(acac)* → Co(CH3C(O)CHC(CH2)O)* + H*", "rev-vdW-DF2": [-0.4, 0.44, 9.1, 9.8, 10.3], "r²SCAN+rVV10": [-0.47, 0.38, 9.8, 10.4, 10.8], "optB88-vdW": [-0.26, 0.45, 9.0, 9.7, 10.2], "RPBE": [-0.11, 0.32, 10.4, 10.9, 11.2], "bonds_at_the_saddle": "C–H 1.44 Å", "log10_prefactor": 13.7}, {"step": "Co(CH3C(O)CHC(CH2)O)* → Co* + CH3C(O)CHC(CH2)O*", "rev-vdW-DF2": [0.38, 0.68, 4.9, 6.2, 7.1], "r²SCAN+rVV10": [0.38, 0.38, 8.3, 9.0, 9.5], "optB88-vdW": [0.34, 0.62, 5.5, 6.7, 7.5], "RPBE": [0.35, 0.68, 4.8, 6.1, 7.0], "bonds_at_the_saddle": "Co–O 2.65 Å", "log10_prefactor": 12.1}, {"step": "acac* → CH3C(O)CHC(CH2)O* + H*", "values": "as above"}, {"step": "CH3C(O)CHC(CH2)O* → CH2C(O)CHC(CH2)O* + H*", "times": "3", "values": "as above"}, {"step": "CH2C(O)CHC(CH2)O* → CH2C(O)CHC(CH)O* + H*", "times": "3", "values": "as above"}, {"step": "CH2C(O)CHC(CH)O* → CH2C(O)CHC(C)O* + H*", "times": "3", "values": "as above"}, {"step": "CH2C(O)CHC(C)O* → CC(O)CHCO* + CH2*", "times": "3", "rev-vdW-DF2": [0.73, 0.98, 3.9, 5.6, 6.8], "r²SCAN+rVV10": [1.36, 1.36, -0.2, 2.2, 3.9], "optB88-vdW": [0.77, 1.02, 3.5, 5.2, 6.5], "RPBE": [0.57, 1.0, 3.7, 5.4, 6.6], "bonds_at_the_saddle": "C–C 2.04 Å", "log10_prefactor": 14.2}, {"step": "CC(O)CHCO* → OCCHCO* + C*", "times": "3", "rev-vdW-DF2": [-0.1, 0.62, 6.8, 7.9, 8.6], "r²SCAN+rVV10": [0.21, 0.81, 4.8, 6.2, 7.2], "optB88-vdW": [-0.12, 0.62, 6.8, 7.9, 8.6], "RPBE": [0.04, 0.74, 5.5, 6.8, 7.7], "bonds_at_the_saddle": "C–C 1.92 Å", "log10_prefactor": 13.3}, {"step": "OCCHCO* → CHCO* + CO*", "times": "3", "rev-vdW-DF2": [-0.78, 0.45, 9.2, 10.0, 10.6], "r²SCAN+rVV10": [-0.72, 0.51, 8.6, 9.5, 10.1], "optB88-vdW": [-0.73, 0.47, 8.9, 9.8, 10.4], "RPBE": [-0.91, 0.27, 11.1, 11.5, 11.9], "bonds_at_the_saddle": "C–C 1.73 Å", "log10_prefactor": 13.9}, {"step": "CHCO* → CO* + CH*", "times": "3", "rev-vdW-DF2": [-0.47, 0.44, 8.9, 9.7, 10.2], "r²SCAN+rVV10": [-0.01, 0.66, 6.5, 7.7, 8.5], "optB88-vdW": [-0.53, 0.42, 9.1, 9.8, 10.3], "RPBE": [-0.51, 0.37, 9.6, 10.3, 10.7], "bonds_at_the_saddle": "C–C 1.76 Å", "log10_prefactor": 13.5}, {"step": "CO* → CO(g)", "times": "6", "rev-vdW-DF2": [1.79, 1.79, -2.8, 0.4, 2.6], "r²SCAN+rVV10": [1.69, 1.69, -1.8, 1.2, 3.3], "optB88-vdW": [1.71, 1.71, -2.0, 1.0, 3.2], "RPBE": [1.22, 1.22, 3.2, 5.3, 6.8], "log10_prefactor": 16.1}, {"step": "CH2* → CH* + H*", "times": "3", "values": "as above"}, {"step": "CH* → C* + H*", "times": "6", "values": "as above"}, {"step": "2 H* → H2*, with no saddle by assumption", "times": "21/2", "values": "as above"}, {"step": "H2* → H2(g)", "times": "21/2", "values": "as above"}, {"step": "Co* → Co(s)", "values": "as above"}]}, "by_thermodynamics": {"about": "Each reactant's most favourable overall reaction by itself or with the film, whatever its rate, among the calculated solids and this network's gases, by rev-vdW-DF2's free energy at 300 °C.", "Co(acac)3": {"reaction": "Co(acac)3(g) → Co(s) + 27/4 C(s) + 3 CO2(g) + 21/4 CH4(g)", "electronic energy, and free energy at 200, 300 and 400 °C with each gas at 1 bar, in eV": {"rev-vdW-DF2": [-3.37, -8.51, -9.47, -10.42], "r²SCAN+rVV10": [-2.88, -8.03, -8.99, -9.93], "optB88-vdW": [-3.19, -8.34, -9.3, -10.24], "RPBE": [-4.44, -9.58, -10.55, -11.49]}, "agreement": "The functionals agree on the sign at 300 °C, where they differ by up to 1.56 eV, or 16% of its mean size."}, "B2H6": {"reaction": "2 Co(s) + B2H6(g) → 2 CoB(s) + 3 H2(g)", "electronic energy, and free energy at 200, 300 and 400 °C with each gas at 1 bar, in eV": {"rev-vdW-DF2": [-1.73, -3.04, -3.24, -3.45], "r²SCAN+rVV10": [-1.18, -2.49, -2.69, -2.9], "optB88-vdW": [-1.36, -2.67, -2.87, -3.08], "RPBE": [-1.19, -2.5, -2.7, -2.91]}, "agreement": "The functionals agree on the sign at 300 °C, where they differ by up to 0.55 eV, or 19% of its mean size."}}, "decomposition_in_the_gas": {"method": "Single points in Gaussian bases in our DFT code, on PBE0-D3(BJ) structures, for the single steps that a search with the learned potential OrbMol-v2 found likeliest. Saddles have transition-state theory's rates, and bonds that break without one a ceiling, from rejoining at every collision. The rates are for 10 Pa of the vapour in 100 Pa of N2, and are forward ones alone, so less is lost where the products rejoin. Surfaces, chains and routes of several steps aren't counted, and can be far faster. Against 5 measured rates of silanes' and aluminium alkyls' eliminations at high pressure, the rates were off by a mean factor of 18.1 in ωB97M-V, 19.8 in PBE0-D3(BJ) and 86.0 in r²SCAN-D4. As free-energy barriers, in ωB97M-V, 8 differences between them of over 0.2 eV (0.68 on average) were 29% off, and 100% had the right sign. So ωB97M-V missed our pass mark (tenfold, with differences under 50% off and 85% right in sign). No transition metal's rate was checked, nor the slowing at low pressure. These rates aren't in the simulation.", "Co(acac)3": {"fastest_at_400_°C": "Co(acac)3 → Co(acac)2 + acac", "doubts": ["Some of these results are doubtful; see the notes after them."], "log10 of a ceiling on the calculated channels' forward rate per second at 200, 300 and 400 °C": {"ωB97M-V": [3.7, 6.5, 6.8], "PBE0-D3(BJ)": [6.1, 6.8, 6.8], "r²SCAN-D4": [-4.1, 0.7, 4.1], "ωB97M(2)": [-4.9, 0.1, 3.5]}, "notes_on_the_results": {"doubts": ["The fastest channel, Co(acac)3 → Co(acac)2 + acac, needs a change of spin, so its real rate may be lower by many powers of ten."]}}, "B2H6": {"fastest_at_400_°C": "BH3 → BH + H2", "doubts": ["These are the rates of the route through single BH3 alone, and neither the vapour's rate nor a ceiling on it: at 300 °C it's mostly oligomers, which may decompose far faster by themselves.", "The splitting of B2H6 isn't counted as decomposition. In ωB97M-V, under 0.1% of the formula units in 10 Pa are single BH3 at 100 °C, and 12.3% at 400 °C. The total lacks their reactions with each other, and the oligomers' own channels."], "log10 of the calculated channels' forward rate per second at 200, 300 and 400 °C": {"ωB97M-V": [-31.9, -23.5, -17.6], "PBE0-D3(BJ)": [-34.6, -25.7, -19.4], "r²SCAN-D4": [-33.9, -25.1, -19.0], "ωB97M(2)": [-32.9, -24.3, -18.2], "CCSD(T)": [-30.6, -22.4, -16.6]}}}}, "simulated_growth": {"about": "Simulated every 25 °C. Growth is the metal's atoms a nm² in the last cycle, and counts from 0.15. It's unlimited, as in chemical vapour deposition, if it's over 30 or if a dose of the precursor by itself still deposits over a quarter as much after 200 to 1,900 s of it, on the shared steps, which lack any traps or routes that this cycle's add. That deposit may then still be changing, by tenfold or more. What one reactant deposits otherwise is named at about that share, and etching is a net loss of the metal. Such rates assume an endless supply of gas. Self-limited growth needn't be saturated, since the cycle may clear the residues that stop a reactant by itself. A window is where growth is self-limited, the metal's share of the deposit is within 9 at.% of the film's, the precursor doesn't go on depositing with its residues, and no foreign solid is named. One is named only if it's favoured at the end of every dose (in unlimited growth, of the precursor's), among the elements and the incomplete set of compounds, nearly all binary, that were calculated. The face also has to hold over one atom a nm² of each of its foreign elements, even if only in whole ligands, so a solid may be favoured within a window too. Of several, the one that gains most for each of its atoms is named, though another may be more stable. All four functionals put every checked deposition from a halide, a carbonyl or RuO4 too far uphill, by about half of its enthalpy's mean size, so a lack of growth, or etching, may be false even where they agree.", "doubt": "With no Hubbard U, rev-vdW-DF2 forms CoO from its elements with a static energy of -1.58 eV, 32% less in size than r²SCAN+rVV10's -2.33, so it may miss an oxide. As the precursor lands, a ligand already lets go of much of its hold on the metal, so its binding includes that, and its first barriers aren't those of the whole molecule. Whether a search finds such a form is partly chance, and can make similar precursors' binding differ by over 2 eV. The precursor's carbon has no sink in the model's main runs, so any that stays shuts the face, and limits the growth by assumption. A lack of deposition by the precursor alone, or a window's upper end, is therefore no sign that it's stable. In the other limit, if its carbon can also become graphite with no barrier, which may be too easy, the precursor alone first goes on depositing at 175 °C in rev-vdW-DF2. Only bare C atoms and chains become graphite, so any other fragments can jam the face, and delay that by over 100 K. Near or below the simulated amounts of B* and C*, DFT's layers rebuild the face or react, so their saturation is unsure, and a real face may go on reacting.", "rev-vdW-DF2": {"outcomes": {"50 °C": "no growth of Co, with solid B6O favoured", "75 °C": "no growth of Co, with solid B2O3 favoured", "100 to 125 °C": "no growth of Co, with solid B6O favoured", "150 to 650 °C": "no growth of Co, with solid B favoured"}, "°C": [100, 150, 200, 250, 300, 350, 400], "Co in a cycle": [0, 0, 0, 0, 0, 0, 0], "Co from the precursor alone, with no sink for its carbon": [0, 0.0053, 0, 0, 0, 0, 0], "Co from the precursor alone, if its residues can form solids, and its carbon graphite, with no barrier": [0, 0.031, 1.4, 28, 280, 1900, 8900], "C left in broken ligands by its first dose": [12, 11, 11, 14, 13, 12, 12], "at_400_°C_where_the_cycles_give_no_growth": {"left_on_each_nm2": {"B*": 25, "C*": 14, "C2*": 0.095}, "most_limiting_step": "The face is still slowly filling with C, of which the doses remove less than they bring."}}, "r²SCAN+rVV10": {"outcomes": {"50 to 75 °C": "no growth of Co, with solid B2O3 favoured", "100 to 125 °C": "no growth of Co, with solid B13C2 favoured", "150 to 650 °C": "no growth of Co, with solid B favoured"}, "°C": [100, 150, 200, 250, 300, 350, 400], "Co in a cycle": [0, 0, 0, 0, 0, 0, 0], "Co from the precursor alone, with no sink for its carbon": [0.014, 0.0075, 0, 0, 0, 0, 0], "Co from the precursor alone, if its residues can form solids, and its carbon graphite, with no barrier": [0.014, 0.025, 0.29, 2.1, 17, 21, 8.3], "C left in broken ligands by its first dose": [5.4, 10, 12, 12, 11, 10, 9.0], "at_400_°C_where_the_cycles_give_no_growth": {"left_on_each_nm2": {"B*": 25, "C2*": 4.5, "C*": 0.47}, "most_limiting_step": "The face is still slowly filling with C, of which the doses remove less than they bring."}}, "optB88-vdW": {"outcomes": {"50 to 75 °C": "no growth of Co, with solid B2O3 favoured", "100 °C": "no growth of Co, with solid B6O favoured", "125 to 650 °C": "no growth of Co, with solid B favoured"}, "°C": [100, 150, 200, 250, 300, 350, 400], "Co in a cycle": [0, 0, 0, 0, 0, 0, 0], "Co from the precursor alone, with no sink for its carbon": [0, 0, 0, 0, 0, 0, 0], "Co from the precursor alone, if its residues can form solids, and its carbon graphite, with no barrier": [0.0068, 0.15, 5.7, 88, 420, 65, 2.2], "C left in broken ligands by its first dose": [11, 11, 12, 12, 11, 10, 12], "at_400_°C_where_the_cycles_give_no_growth": {"left_on_each_nm2": {"B*": 25, "C*": 12, "C2*": 0.27}, "most_limiting_step": "The face is still slowly filling with C, of which the doses remove less than they bring."}}, "RPBE": {"outcomes": {"50 °C": "no growth of Co, with solid CoB favoured", "75 to 650 °C": "no growth of Co, with solid B favoured"}, "°C": [100, 150, 200, 250, 300, 350, 400], "Co in a cycle": [0, 0, 0, 0, 0, 0, 0], "Co from the precursor alone, with no sink for its carbon": [0, 0, 0, 0, 0, 0, 0], "Co from the precursor alone, if its residues can form solids, and its carbon graphite, with no barrier": [0, 0, 0, 0, 0, 0, 0], "C left in broken ligands by its first dose": [0, 0, 0, 0, 0, 0, 0], "at_400_°C_where_the_cycles_give_no_growth": {"left_on_each_nm2": {"B*": 24}}}, "rev-vdW-DF2, if every adsorbate crowds every other": {"50 to 75 °C": "no growth of Co, with solid C favoured", "100 to 300 °C": "no growth of Co, with solid CoB favoured", "325 to 650 °C": "no growth of Co, with solid B favoured"}}, "one_simulated_cycle": {"about": "Cycle 100 of rev-vdW-DF2's simulation at 400 °C, on each nm². Only the largest amounts are given.", "doses": [{"dose": "Co(acac)3", "gases_given_off_less_taken_up": {}, "left_after_its_purge": {"B*": 25, "C*": 14, "C2*": 0.095}}, {"dose": "B2H6", "gases_given_off_less_taken_up": {}, "left_after_its_purge": {"B*": 25, "C*": 14, "C2*": 0.095}}]}, "simulated_window_up_to_400_°C": {"rev-vdW-DF2": "none", "r²SCAN+rVV10": "none", "optB88-vdW": "none", "RPBE": "none", "agreement": "No functional has one.", "rev-vdW-DF2, if every adsorbate crowds every other": "none"}}